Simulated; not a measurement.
{"formula": "Ni5GeSe2", "space_group": "I4/mmm", "property": "relaxed structure and formation energy", "method": {"name": "r²SCAN+rVV10", "program": "dft", "known_error": "On layered crystals in our tests, it missed measured formation enthalpies by 0.08 eV per atom and volumes by 1.9% on average. Its competing phases and elements may have used one too. Put on one zero, their energies agreed within 0.13 meV per atom in nine of ten, but about one magnetic run in fifty ended in another state."}, "notes": ["A learned potential took the relaxation's first steps, and DFT finished it. No distortion of lower symmetry was looked for, except any that an order of spins or orbitals brings, so the crystal may be unstable against one.", "The hull is built from a list of measured and predicted phases of these elements, in the same method. Most of those were relaxed by a learned potential and then loosely by DFT, which in a few left the potential's cell as it was.", "In our tests the cohesive energies of 22 transition metals missed by 0.4 eV per atom on average, and a compound carries its elements' errors in proportion.", "The states at the Fermi level are averaged over about 0.1 eV.", "A label such as Ni1 counts that element's sites, in the structure's order.", "The formation energy is relative to ferromagnetic fcc Ni, diamond Ge and trigonal Se.", "Our list of phases has no other structure of this formula, so none was compared."], "caution": "Some of these results are doubtful; see the notes after them.", "values": {"formation_energy_eV_per_atom": -0.331, "energy_above_hull_meV_per_atom": 0, "cohesive_energy_eV_per_atom": 4.58, "band_gap_eV": 0.0, "states_at_fermi_level_per_eV_per_atom": 0.43, "unenhanced_sommerfeld_coefficient_mJ_per_K2_per_mol_of_atoms": 1.02, "density_g_per_cm3": 7.6, "volume_Å3_per_atom": 14.31, "magnetic_order": "antiferromagnetic", "kind_of_order_is_decided_in_this_method": true, "net_moment_μB_per_formula_unit": 0.0, "dimensions_of_bonding": 2, "is_polar": false, "nearest_neighbours_Å": {"Ni–Se": 2.32, "Ni–Ge": 2.48, "Ni–Ni": 2.48}, "neighbours": {"Ni1": "8 Ni at 2.48 Å and 4 Ge at 2.53 Å [cuboctahedron]", "Ni2": "2 Se at 2.32 Å, 6 Ni (2 at 2.48 and 4 at 2.53 Å) and 2 Ge at 2.48 Å", "Ge": "12 Ni (8 at 2.48 and 4 at 2.53 Å) [cuboctahedron]", "Se": "4 Ni at 2.32 Å"}, "shortest_distances_of_other_pairs_Å": {"Ge–Ge": 3.58}, "lowest_mixture_of_other_formulas": [{"formula": "Ni3Ge", "space_group": "Pm-3m", "share_of_atoms": 0.5, "formation_energy_eV_per_atom": -0.264, "structure_is_from": "the Materials Project"}, {"formula": "NiSe", "space_group": "P6_3/mmc", "share_of_atoms": 0.5, "formation_energy_eV_per_atom": -0.36, "structure_is_from": "the Materials Project"}], "energy_above_that_mixture_meV_per_atom": -19}, "structure": {"cell": {"a": 3.576, "c": 17.91}, "sites": [["Ni", "2a", 0, 0, 0], ["Ni", "8g", 0, 0.5, 0.0963], ["Ge", "2b", 0, 0, 0.5], ["Se", "4e", 0, 0, 0.1785]], "relaxed_in": "r²SCAN+rVV10", "before_relaxation": {"source": "a calculated one from the Open Quantum Materials Database", "space_group": "I4/mmm", "cell": {"a": 3.639, "c": 18.483}, "sites": [["Ni", "2a", 0, 0, 0], ["Ni", "8g", 0, 0.5, 0.0946], ["Ge", "2b", 0, 0, 0.5], ["Se", "4e", 0, 0, 0.1741]]}}, "notes_on_the_results": {"notes": ["The strongest bonds, judged by their lengths, form layers, and the shortest contact between those is Se–Se at 3.60 Å.", "The relaxed crystal is itself among the listed phases, one from OQMD.", "DFT often gives a metal weak moments that the real one lacks, so this one's may not be real."]}, "run_times": {"relaxation_and_ground_state": ["The learned potential PET-OMat, first guess at the structure, which DFT may not use (8 atoms): 8 s on 4 vCPUs (Intel Xeon).", "r²SCAN+rVV10 single point, 15 runs: from 6 s (8 atoms, 100 k-points, spin-polarised) to 83 s (16 atoms, 256 k-points, spin-polarised, light settings) on 4 vCPUs, summing to 11 min.", "r²SCAN+rVV10 relaxation (8 atoms, 324 k-points, spin-polarised, 8 steps): 32 s on 4 vCPUs (Intel Xeon 6975P-C).", "r²SCAN+rVV10 relaxation, 3 runs (8 atoms, spin-polarised): from 22 s (800 k-points, 5 steps) to 34 s (800 k-points, 6 steps) on 16 vCPUs, summing to 83 s.", "r²SCAN+rVV10 single point with band energies (8 atoms, 800 k-points, bands at 184 k-points, spin-polarised): 2.5 min on 4 vCPUs (Intel Xeon Platinum 8259CL).", "Together these used 79 vCPU-minutes."]}}